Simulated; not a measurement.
{"formula": "Mn3Ru3ZnP4", "space_group": "P-6m2", "property": "relaxed structure and formation energy", "method": {"name": "r²SCAN", "program": "dft", "known_error": "On magnetic metals in our tests, it missed measured formation enthalpies by 0.08 eV per atom and volumes by 2% on average. Its competing phases and elements may have used any of our builds. Put on one zero, their energies agreed within 0.13 meV per atom in nine of ten, but about one magnetic run in fifty ended in another state."}, "notes": ["A learned potential took the relaxation's first steps, and DFT finished it. No distortion of lower symmetry was looked for, except any that an order of spins or orbitals brings, so the crystal may be unstable against one.", "The hull is built from a list of measured and predicted phases of these elements, in the same method. Most of those were relaxed by a learned potential and then loosely by DFT, which in a few left the potential's cell as it was.", "In our tests the cohesive energies of 22 transition metals missed by 0.4 eV per atom on average, and a compound carries its elements' errors in proportion.", "The states at the Fermi level are averaged over about 0.1 eV.", "A label such as P1 counts that element's sites, in the structure's order.", "Our list of phases has no other structure of this formula, so none was compared.", "r²SCAN can give a metal moments that are too large, or that the real one lacks, and can choose the wrong order."], "structure": {"cell": {"a": 7.172, "c": 3.29}, "sites": [["Mn", "3j", 0.5433, 0.4567, 0], ["Ru", "3k", 0.1959, 0.8041, 0.5], ["Zn", "1a", 0, 0, 0], ["P", "1c", "1/3", "2/3", 0], ["P", "3k", 0.8244, 0.1756, 0.5]], "relaxed_in": "r²SCAN", "before_relaxation": {"source": "a calculated one from the Open Quantum Materials Database", "space_group": "P-6m2", "cell": {"a": 7.183, "c": 3.186}, "sites": [["Mn", "3j", 0.5439, 0.4561, 0], ["Ru", "3k", 0.1908, 0.8092, 0.5], ["Zn", "1a", 0, 0, 0], ["P", "1c", "1/3", "2/3", 0], ["P", "3k", 0.813, 0.187, 0.5]]}}, "values": {"formation_energy_eV_per_atom": -0.546, "energy_above_hull_meV_per_atom": 67, "cohesive_energy_eV_per_atom": 4.51, "band_gap_eV": 0.0, "states_at_fermi_level_per_eV_per_atom": 0.54, "unenhanced_sommerfeld_coefficient_mJ_per_K2_per_mol_of_atoms": 1.27, "density_g_per_cm3": 7.45, "volume_Å3_per_atom": 13.32, "magnetic_order": "antiferromagnetic", "kind_of_order_is_decided_in_this_method": true, "net_moment_μB_per_formula_unit": 0.0, "dimensions_of_bonding": 3, "is_polar": false, "nearest_neighbours_Å": {"Ru–P": 2.32, "Mn–P": 2.43, "Zn–P": 2.73}, "neighbours": {"Mn": "5 P (4 at 2.43 and 1 at 2.61 Å), 2 Mn at 2.65 Å and 4 Ru at 2.82 Å", "Ru": "4 P (2 at 2.32 and 2 at 2.37 Å), 4 Mn at 2.82 Å, 2 Zn at 2.94 Å and 2 Ru at 2.96 Å [RuP₄ tetrahedron, angles 88 to 115°]", "Zn": "6 P at 2.73 Å and 6 Ru at 2.94 Å [ZnP₆ trigonal prism]", "P1": "6 Ru at 2.37 Å and 3 Mn at 2.61 Å", "P2": "2 Ru at 2.32 Å, 4 Mn at 2.43 Å and 2 Zn at 2.73 Å"}, "shortest_distances_of_other_pairs_Å": {"Zn–Zn": 3.29, "Mn–Zn": 3.63}, "lowest_mixture_of_other_formulas": [{"formula": "MnRuP", "space_group": "Pnma", "share_of_atoms": 0.758, "formation_energy_eV_per_atom": -0.676, "structure_is_by_analogy": true}, {"formula": "Zn3P2", "space_group": "P4_2/nmc", "share_of_atoms": 0.151, "formation_energy_eV_per_atom": -0.277, "structure_is_from": "the Materials Project"}, {"formula": "RuP2", "space_group": "Pnnm", "share_of_atoms": 0.061, "formation_energy_eV_per_atom": -0.69, "structure_is_from": "the Materials Project"}, {"formula": "Mn2P", "space_group": "Pnma", "share_of_atoms": 0.03, "formation_energy_eV_per_atom": -0.553, "structure_is_by_analogy": true}], "energy_above_that_mixture_meV_per_atom": 67}, "notes_on_the_results": {"notes": ["Through its 5 P, Mn shares edges with 4 Mn, 4 Ru and 2 Zn, and corners with 6 Mn (Mn–P–Mn 120 to 121°), 6 Ru and 4 Zn. Through its 4 P, Ru shares edges with 4 Mn, 2 Ru and 2 Zn, and corners with 6 Mn and 8 Ru (Ru–P–Ru 88 to 138°). Through its 6 P, Zn shares faces with 2 Zn, edges with 6 Mn and 6 Ru, and corners with 12 Mn.", "The formation energy is relative to antiferromagnetic δ-Mn (lower in r²SCAN than its usual form), hcp Ru, hcp Zn and black P (measured enthalpies usually start from red P or else from white P, which lies higher).", "The Mn₂P in the mixture lies 18 meV per atom below a measured form, which is in space group P-62m (COD 1539073)."]}, "run_times": {"relaxation_and_ground_state": ["The learned potential PET-OMat, first guess at the structure, which DFT may not use (11 atoms): 9 s on 4 vCPUs (AMD EPYC).", "r²SCAN single point, 2 runs (11 atoms, spin-polarised): 11 s (112 k-points) and 24 s (432 k-points, light settings) on 4 vCPUs (AMD EPYC).", "r²SCAN single point, 10 runs (spin-polarised): from 15 s (11 atoms, 735 k-points) to 37 s (22 atoms, 216 k-points, light settings) on 16 vCPUs (AMD EPYC), summing to 4.0 min.", "r²SCAN relaxation, 3 runs (spin-polarised): from 21 s (11 atoms, 324 k-points, 6 steps) to 33 s (22 atoms, 162 k-points, 4 steps) on 16 vCPUs (AMD EPYC), summing to 81 s.", "r²SCAN single point with band energies (22 atoms, 392 k-points, bands at 84 k-points, spin-polarised): 55 s on 16 vCPUs (AMD EPYC).", "Together these used 1.7 vCPU-hours."]}}